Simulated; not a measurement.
{"formula": "Dy3InN", "space_group": "Pm-3m", "property": "surface energy and work function", "of": {"face": "(1 1 0)", "terminations": ["2 Dy, with DyInN at 1.69 Å beneath it as cut", "DyInN, with 2 Dy at 1.69 Å beneath it as cut"]}, "method": {"name": "r²SCAN on a slab", "program": "our DFT code", "known_error": "In our r²SCAN tests, work functions were 0.2 eV too low on average and up to 0.7 (37 faces of 16 crystals), and five elements' mean surface energies within 21% of measurement; compounds' are untested."}, "notes": ["The surface stress is rough: in our test on one face of a metal, it went from 0.8 to 1.9 N/m with the mesh and the thickness.", "The cut breaks 18.5 Dy–Dy (3.39 Å), 18.5 Dy–In (3.39 Å) and 6.2 Dy–N (2.40 Å) bonds per nm², for the two new faces together.", "The slab's two sides differ, so its energy and stress are their means, and any pair of numbers is in the order of the terminations.", "The slab is bare and stoichiometric. A learned potential (PET-OMat) chose its cut and starting positions, from which r²SCAN relaxed it, with its middle held. A reconstruction may have been missed, and no other thickness was tried.", "The remaining notes are on the crystal's structure and ground state.", "Dy is calculated as trivalent, with its 4f electrons held in the core, so their moment and levels are left out. Its PAW file is pslibrary's, regenerated with an added f projector that was set by agreement with VASP."], "values": {"mean_surface_energy_J_per_m2": 1.63, "work_function_eV": [2.8, 3.2], "mean_tensile_surface_stress_averaged_over_directions_N_per_m": 1.2, "outer_atoms_move_out_from_slab_middle_A": [{"Dy": -0.04}, {"Dy": 0.2, "N": -0.18, "In": -0.24}]}, "structure": {"cell": {"a": 4.791}, "sites": [["Dy", "3c", 0, 0.5, 0.5], ["In", "1a", 0, 0, 0], ["N", "1b", 0.5, 0.5, 0.5]], "relaxed_in": "r²SCAN", "starting_structure": "a measured one from the Crystallography Open Database", "slab": {"atoms": 25, "thickness_A": 16.9, "surface_cell": {"a": 4.79, "b": 6.78, "gamma": 90.0}}}, "ground_state": {"method": "r²SCAN", "program": "our DFT code", "energy_above_hull_meV_per_atom": 0, "magnetic_order_without_4f_moments": "none"}, "notes_on_the_results": {"notes": ["Another cut of this face gives 1.5 J/m²."]}, "run_times": {"this_property": ["The learned potential PET-OMat, first guess at the structure, which DFT may not use (5 atoms): 10 s on 4 vCPUs (AMD EPYC).", "The learned potential PET-OMat, screening and relaxations of candidate slabs, 3 runs (at most 112 atoms): from 44 s (1 face) to 1.7 min (7 faces) on 16 vCPUs (AMD EPYC), summing to 3.2 min.", "Our DFT code, r²SCAN relaxation in a fixed cell, 5 runs (cell with vacuum, 5 steps): from 17 s (15 atoms, 64 k-points) to 1.7 min (60 atoms, 24 k-points) on 16 vCPUs (AMD EPYC), summing to 4.3 min.", "Our DFT code, r²SCAN single point, 4 runs: from 20 s (5 atoms, 2,016 k-points) to 78 s (15 atoms, 144 k-points, cell with vacuum) on 4 vCPUs (AMD EPYC), summing to 3.0 min.", "Our DFT code, r²SCAN single point, 5 runs: from 15 s (10 atoms, 960 k-points) to 2.2 min (60 atoms, 40 k-points, cell with vacuum) on 16 vCPUs (AMD EPYC), summing to 5.4 min.", "Together these used 3.7 vCPU-hours.", "These runs were for 5 cuts of its faces together."]}}